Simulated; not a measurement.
{"formula": "CsRhUSe3", "space_group": "Cmcm", "property": "magnetic ground state among collinear orders", "method": {"name": "r²SCAN+rVV10", "program": "dft", "known_error": "On compounds of Ce, Yb and the actinides in our tests, it told rightly whether a magnet has a net moment or is an antiferromagnet in 29 of 41, and gave moments to 30 of 43 that have no magnetic order. Its competing phases and elements may have used any of our builds. Put on one zero, their energies agreed within 0.13 meV per atom in nine of ten, but about one magnetic run in fifty ended in another state."}, "notes": ["The moments are spins alone, and a site's is that within a sphere whose radius is about 0.4 of its atom's shortest bond.", "A label such as Se1 counts that element's sites, in the structure's order.", "The values with spin–orbit coupling rest on a further run, with no atom moved and the spins started along c. All the others leave it out. A small change in an actinide's spin doesn't show that the coupling matters little.", "A partly filled 5f shell has several states in r²SCAN, and a calculation can end in one that is up to 0.1 eV per atom above the lowest, with another gap and another ranking of the magnetic orders.", "The moments on uranium are the spins alone, without the orbital moment, which opposes the spin and is usually as large or larger. The real moments on uranium, and their order, may be quite different, or they may vanish.", "r²SCAN puts the filled 5f levels of uranium too high and the empty ones too low, which can close a gap.", "r²SCAN+rVV10 can give a metal moments that are too large, or that the real one lacks, and can choose the wrong order."], "caution": "Some of these results are doubtful; see the notes after them.", "structure": {"cell": {"a": 3.834, "b": 16.452, "c": 10.446}, "sites": [["Cs", "4c", 0, 0.2563, 0.25], ["Rh", "4c", 0, 0.53, 0.25], ["U", "4a", 0, 0, 0], ["Se", "4c", 0, 0.9384, 0.25], ["Se", "8f", 0, 0.3784, 0.5551]], "relaxed_in": "r²SCAN+rVV10", "starting_structure": "a calculated one from the Alexandria database"}, "values": {"magnetic_order": "antiferromagnetic", "kind_of_order_is_decided_in_this_method": false, "net_moment_μB_per_formula_unit": 0.0, "site_moments_μB": {"Rh": [0.34, -0.34], "U": [1.61, -1.61], "Se1": [0.06, -0.06], "Se2": [0.09, -0.09]}, "with_spin_orbit": {"sizes_of_spin_moments_μB": {"Rh": 0.24, "U": 1.4}}, "without_it_on_the_same_k_points": {"sizes_of_spin_moments_μB": {"Rh": 0.23, "U": 1.61}}, "list_of_orders": [{"order": "the ground state's order (spins opposed in all of the Rh–U pairs at 3.28 Å, none of the U–U pairs at 3.83 Å, none at 5.22 Å and none of the Rh–U pairs at 8.16 Å)", "energy_meV_per_magnetic_atom": -0.9}, {"order": "Rh opposed to U (spins opposed in all of the Rh–U pairs at 3.28 Å, none of the U–U pairs at 3.83 Å, none at 5.22 Å and all of the Rh–U pairs at 8.16 Å)", "energy_meV_per_magnetic_atom": 0}, {"order": "spins opposed in none of the U–U pairs at 3.83 Å and all at 5.22 Å (0.1 μB on Rh)", "energy_meV_per_magnetic_atom": 13.0}]}, "ground_state": {"method": "r²SCAN+rVV10", "program": "dft", "energy_above_hull_meV_per_atom": 29}, "notes_on_the_results": {"notes": ["By their coarse meshes of k-points, the list's energies can be several meV off.", "The magnetic order is undecided, since the lowest states are too close to rank with confidence. One of them has a net moment of 1.1 μB per formula unit, and the values are for another. Spins are parallel out to 7.67 Å, and opposed in all of the U–U pairs at 8.45 Å and in none at 9.28 Å. The spins form alternating (010) layers, 8.2 Å apart.", "This is the lowest state found from 12 collinear starts. The list's distances and energies, per U, are from rougher runs with fewer k-points, on the structure relaxed from parallel spins. With the full k-points, and relaxed only where that promised a gain, this state lies 0.8 meV per U below the state whose large U spins are parallel. Relaxing this order promised next to no gain, so its structure is the one to which the parallel start relaxed. The list leaves out further states, from +13.1 up."]}}